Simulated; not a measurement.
{"formula": "VMoO5", "space_group": "P4/n", "property": "relaxed structure and ground state", "method": {"name": "optB88-vdW", "program": "VASP 6.6.1", "in_general": "The crystal is relaxed with density functional theory in VASP, a plane-wave PAW code, using optB88-vdW, a nonlocal van der Waals functional, with spin. DFT starts from a learned potential's guess (PET-MAD or PET-OMat) where that lies near the starting structure, and from the starting structure too where the guess goes far. A few collinear magnetic orders are tried wherever a moment survives, and the relaxation keeps the starting symmetry unless such an order lowers it. All this is at 0 K, for perfectly ordered crystals, without zero-point energy, spin–orbit coupling or a Hubbard U. VASP gives the energies, forces and stresses, and our own optimiser moves the atoms and the cell, with the stress corrected for the finite cutoff.", "caveats": ["This functional's exchange is a GGA's, which makes a magnetic insulator's gap far too narrow, or closes it. In our test rev-vdW-DF2 gave NiCl₂ 1.0 eV, where HSE06 gave 4.2."]}, "notes": ["This functional's exchange is a GGA's, which makes a magnetic insulator's gap far too narrow, or closes it. In our test rev-vdW-DF2 gave NiCl₂ 1.0 eV, where HSE06 gave 4.2."], "caution": "Some of these results are doubtful; see the notes after them.", "structure": {"origin_choice": 2, "cell": {"a": 6.61, "c": 4.318}, "sites": [["V", "2c", 0.25, 0.25, 0.3422], ["Mo", "2a", 0.25, 0.75, 0], ["O", "2c", 0.25, 0.25, 0.7153], ["O", "8g", 0.0337, 0.7125, 0.7602]], "relaxed_in": "optB88-vdW", "starting_structure": "a measured one from the Crystallography Open Database", "before_relaxation": {"space_group": "P4/n", "origin_choice": 2, "cell": {"a": 6.608, "c": 4.265}, "sites": [["V", "2c", 0.25, 0.25, 0.3395], ["Mo", "2a", 0.25, 0.75, 0], ["O", "2c", 0.25, 0.25, 0.7327], ["O", "8g", 0.0377, 0.7034, 0.7597]]}}, "values": {"volume_Å3_per_atom": 13.48, "density_g_per_cm3": 3.99, "formation_energy_eV_per_atom": -2.348, "band_gap_eV": 0.64, "least_direct_gap_eV": 0.64, "magnetic_order": "antiferromagnetic", "net_spin_moment_μB_per_formula_unit": 0.0, "largest_atomic_spin_moment_μB": 0.51}, "measured": ["Measured at an unlisted temperature: a = 6.608 Å and c = 4.265 Å (Acta Chemica Scandinavica 20, 722, 1966; COD 1535988). The relaxed volume is 1.3% larger. In the measured cell, the relaxed fractional coordinates put every atom within 0.08 Å of its measured place."], "notes_on_the_results": {"notes": ["Relaxed VMoO₅: space group P4/n, 14 atoms in the primitive cell, 13.48 Å³ per atom, 3.99 g/cm³", "Neighbours: V has 5 O (1 at 1.61 and 4 at 1.94 Å) [VO₅ square pyramid]. Mo has 4 O at 1.78 Å [MoO₄ tetrahedron]. O1 has 1 V at 1.61 Å. O2 has 1 Mo at 1.78 Å and 1 V at 1.94 Å (Mo–O–V 153°). The shortest V–Mo distance is 3.62 Å.", "The strongest bonds, judged by their lengths, form layers, and the shortest contact between those is V–O at 2.71 Å. The longer bonds between the layers would make it count as three-dimensional if all were about 0.1 Å shorter, so calling it layered says little about how firmly the layers hold.", "DFT ends in this structure both from the starting structure and from a learned potential's guess.", "Formation energy: −2.348 eV per atom, from bcc V (space group Im-3m), bcc Mo (space group Im-3m) and O₂ molecules.", "Magnetism: antiferromagnetic, with no net moment. Spins are parallel out to 4.32 Å, and opposed in all of the V–V pairs at 4.87 Å and in all at 5.53 Å. The spins form alternating (100) layers, 3.3 Å apart. The moments within atomic spheres, whose radii are about 0.4 of each atom's shortest bond and so grow with it, are V ±0.51, O1 ±0.06 μB.", "This is the lowest state found from 11 collinear starts. On the structure relaxed from parallel spins, rougher runs with fewer k-points give the states these energies in meV per V, by the share of V–V pairs that are opposed: all at 4.29 Å and none at 4.85 Å, −45; this order (none at 4.29 Å and all at 4.85 Å), −44; none at 4.29 Å and half at 4.85 Å, −17.6; all at 4.29 Å and half at 4.85 Å, −15.5; parallel, 0. With each relaxed and with the full k-points, this state lies 53 meV per V below parallel spins. The order that is lowest in the list has no final run to set against this one, so the pattern of the opposed spins is in doubt. The list leaves out further states, from −0.1 up. In the list, the state at 0 is a metal.", "Band gap (optB88-vdW): 0.64 eV, direct, at M. The valence bands are as high at a point near k = (0.5, 0.5, 0.22), to within 0.01 eV. Here k is in the reciprocal axes of the conventional cell."], "on_the_method": {"caveats": ["The order that is lowest in the list has no final run to set against this one, so the pattern of the opposed spins is in doubt."]}}, "run_times": {"this_calculation": ["VASP, optB88-vdW single point, 8 runs (14 atoms, light settings): from 52 s (24 k-points, spin-polarised) to 2.3 min (72 k-points, spin-polarised) on 16 vCPUs, summing to 11 min.", "VASP, optB88-vdW single point, 6 runs (28 atoms, spin-polarised, light settings): from 2.6 min (36 k-points) to 5.4 min (32 k-points) on 32 vCPUs, summing to 23 min.", "The learned potential PET-OMat, finite-difference Hessian to precondition DFT's relaxation, 9 runs (14 atoms): 9 to 13 s each on 4 vCPUs (AMD EPYC), summing to 1.7 min.", "VASP, optB88-vdW relaxation, 9 runs (14 atoms): from 4.0 min (48 k-points, spin-polarised, 3 steps) to 12 min (128 k-points, 9 steps) on 16 vCPUs, summing to 76 min.", "VASP, optB88-vdW single point with band energies (14 atoms, 128 k-points, bands at 114 k-points, spin-polarised): 7.0 min on 16 vCPUs (Intel Xeon).", "Together these used 37 vCPU-hours."]}}